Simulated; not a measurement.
{"formula": "YMgTiS4", "space_group": "Imma", "property": "electric field gradients and quadrupole couplings", "method": {"name": "r²SCAN", "program": "dft", "known_error": "In our tests on 74 crystals, none a known magnet or with a U, 83 quadrupole couplings lay typically 10% from the measured ones, but small ones can be far off, and in four salts with nearly degenerate d orbitals Fe's Mössbauer splittings were mostly 1.6 to 3 times too large."}, "notes": ["The gradients are for atoms at rest. Vzz is the tensor's principal value of largest size. A coupling is the size of eQVzz/h, for the isotope's tabulated quadrupole moment Q (Stone, IAEA, INDC(NDS)-0833, 2021). A site's number counts its element's sites in the structure's order.", "The gradients are those of the magnetic state, whose order, uneven filling of the orbitals or slight distortion can give a site a gradient or an asymmetry that the structure's symmetry forbids. Where it makes a site's atoms differ, the largest is given. An NQR line leaves out the hyperfine field of that order, which would split it.", "The remaining notes are on the crystal's structure and ground state.", "r²SCAN can choose the wrong magnetic order, or give one to a crystal that really has none."], "caution": "The crystal's structure or ground state is in some doubt; see the notes after the results.", "structure": {"cell": {"a": 7.489, "b": 7.736, "c": 10.759}, "sites": [["Y", "4a", 0, 0, 0], ["Mg", "4e", 0, 0.25, 0.6274], ["Ti", "4c", 0.25, 0.25, 0.25], ["S", "8h", 0, 0.0245, 0.2524], ["S", "8i", 0.2495, 0.25, 0.0173]], "relaxed_in": "r²SCAN", "starting_structure": "a calculated one from the Materials Project"}, "values": {"sites": {"Y": {"Vzz_1e21_V_per_m2": 2.12, "asymmetry": 0.65}, "Mg": {"Vzz_1e21_V_per_m2": 0.46, "asymmetry": 0.56, "isotope": "25Mg", "quadrupole_coupling_size_MHz": 2.22, "highest_NQR_line_MHz": 0.63}, "Ti": {"Vzz_1e21_V_per_m2": -6.07, "asymmetry": 0.61, "Vzz_axis": "at 57° to its shortest bond (to S)", "isotope": "49Ti", "quadrupole_coupling_size_MHz": 36.2, "highest_NQR_line_MHz": 7.46}, "S1": {"Vzz_1e21_V_per_m2": -2.9, "asymmetry": 0.41, "isotope": "33S", "quadrupole_coupling_size_MHz": 4.86, "highest_NQR_line_MHz": 2.5}, "S2": {"Vzz_1e21_V_per_m2": 3.17, "asymmetry": 0.35, "isotope": "33S", "quadrupole_coupling_size_MHz": 5.32, "highest_NQR_line_MHz": 2.71}}}, "ground_state": {"method": "r²SCAN", "program": "dft", "energy_above_hull_meV_per_atom": 69, "magnetic_order": "antiferromagnetic"}, "notes_on_the_results": {"notes": ["The remaining notes are on the crystal's structure and ground state.", "Calculated moments can open a gap as narrow as this crystal's in one that is really a metal, as r²SCAN's do in TaSe₂, though a real gap may also be wider."]}, "run_times": {"this_property": ["r²SCAN single point with electric field gradients (14 atoms, 5×5×5 k-mesh, spin-polarised): 21 s on 16 vCPUs (AMD EPYC)."]}}